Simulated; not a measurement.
{"formula": "MoTeO6", "space_group": "R-3", "property": "point defect", "of": {"defect": "interstitial H"}, "method": {"name": "HSE06 supercell at one k-point, with the atoms held where r²SCAN left them after a search in PBEsol, and corrected for its size", "program": "VASP 6.6.1, with our DFT code for the band gap and the permittivities, and pydefect 0.10.1 for the correction"}, "notes": ["Charges from +1 to −1 were calculated, in a supercell of 64 atoms whose images lie 10.1 Å apart. There, at one mean-value k-point, away from Γ, VASP relaxed ten defect structures with PBEsol, and then, with r²SCAN, the best at each charge that the defect held. A relaxation stops, often at its first step in the second functional, once it is predicted to gain under 4 meV more in the first or 8 meV in the second, and that gain is counted. One that runs out of steps may have up to 50 meV left. The size correction (after Kumagai and Oba) uses a static permittivity of 50 to 61 by axis.", "Only its likeliest places were calculated, so a lower one may have been missed. Only the nearest neighbours are listed, so longer bonds may be left out.", "In such a compound of Mo, HSE06's gap may be too wide as well as too narrow, and the levels' depths err with it.", "The remaining notes are on the crystal's structure and ground state.", "The gap in r²SCAN is typically 20 to 30% too narrow, by our tests."], "caution": "Some of these results are doubtful; see the notes after them.", "structure": {"cell": {"a": 5.05, "c": 13.12}, "sites": [["Mo", "3a", 0, 0, 0], ["Te", "3b", 0, 0, 0.5], ["O", "18f", -0.0002, 0.3927, 0.2506]], "relaxed_in": "r²SCAN", "starting_structure": "a calculated one from the Alexandria database"}, "values": {"host_band_gap_eV": 2.87, "stable_charges": [1, -1], "transition_levels": [{"charges": "+1/-1", "above_valence_band_eV": 2.67, "below_conduction_band_eV": 0.21}]}, "ground_state": {"method": "r²SCAN", "program": "our DFT code", "energy_above_hull_meV_per_atom": 56, "magnetic_order": "none"}, "notes_on_the_results": {"notes": ["VASP then ran HSE06 on two of the defect's structures and on the perfect cell, with the atoms held. Those are the states that were stable in r²SCAN or might become so, and the hybrid hasn't tested any other charge. The valence-band top is the perfect cell's highest level, moved by r²SCAN's step from its k-point to the true top, and the gap of 2.9 eV is HSE06's by our DFT code. These values leave out spin–orbit coupling, which hardly changes the ground state's gap.", "As the Fermi level rises through the gap, the defect's charge goes from +1 to −1. (+1/−1) lies 2.67 eV above the valence-band top and 0.21 eV below the conduction-band bottom. It takes more than one electron at once (negative U), and there the charge 0 lies 0.20 eV higher by a hydrogen-like estimate.", "Counting from the valence-band top, the study from r²SCAN's energies, in the same gap, has (+1/−1) at 2.73 eV.", "At a charge of +1, it has 1 O at 1.06 Å. At a charge of −1, it has 1 O at 1.06 Å.", "At a charge of −1, HSE06 leaves a force of 0.9 eV/Å, net of any in the perfect cell, on an atom, so that state might gain up to some tenths of an eV by relaxing."], "on_the_method": {"known_error": "This sort of defect wasn't checked systematically, but donors' levels deeper than 0.1 eV were 0.3 eV from measured ones on average, and anion vacancies' 0.5 eV."}}, "run_times": {"this_property": ["Our DFT code, r²SCAN single point (8 atoms, 98 k-points): 6 s on 4 vCPUs (Intel Xeon).", "Our DFT code, HSE06 single point with band energies (8 atoms, 98 k-points, bands at 3 k-points): 28 s on 16 vCPUs (Intel Xeon).", "Our DFT code, r²SCAN single point with band energies (8 atoms, 6×6×6 k-mesh, bands at 4 k-points): 7 s on 4 vCPUs (Intel Xeon).", "Our DFT code, r²SCAN DFPT Γ-point phonons, permittivity and Born charges with their ground state (8 atoms, 162 k-points, further k-points of its own for the field's response): 69 s on 16 vCPUs (Intel Xeon).", "pydefect, finite-size charge corrections, 13 runs: 2 to 3 s each on 4 vCPUs, summing to 29 s.", "Its runs, timed or not, include those on the perfect crystal, and the semilocal search for the defect's structures."]}}